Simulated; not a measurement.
{"formula": "Li3As", "space_group": "P6_3/mmc", "property": "refractive index and optical absorption", "method": {"name": "r²SCAN by independent particles, moved to HSE06's gap, without excitons, local fields, phonons or spin–orbit coupling", "program": "dft", "known_error": "In our tests on 54 crystals with direct gaps over 1.2 eV, it missed the refractive index measured below the gap by 3% on average, while Abbe numbers were about a quarter too high, and absorption near the edge was often only half the measured."}, "notes": ["The onsets share the error of HSE06's gap. In our tests on 150 semiconductors to which it gave 1 to 4 eV, HSE06 missed the measured gap by 0.3 eV on average, and was up to about 1 eV too narrow in ionic ones."], "caution": "Some of these results are doubtful; see the notes after them.", "values": {"refractive_index_at_long_wavelengths": 2.6, "electronic_permittivity": 6.75, "refractive_index_at_589_nm": 2.93, "refractive_index_at_589_nm_by_polarisation": {"across c": 2.9, "along c": 2.98}, "birefringence_at_long_wavelengths": 0.038, "birefringence_at_589_nm": 0.088, "abbe_number": null, "onset_of_direct_absorption_at_1_per_μm_eV": 2.6, "onset_above_band_gap_eV": 1.42, "onset_of_direct_absorption_at_10_per_μm_eV": 2.8, "direct_absorption_at_589_nm_per_μm": 0, "efficiency_of_an_ideal_solar_cell_0.5_μm_thick_by_direct_absorption_percent": 4.1}, "measured": ["Measured: refractive index 2.28 (at 589 nm).", "Measured: refractive index 2.28 (at 589 nm, only one index listed)."], "structure": {"cell": {"a": 4.353, "c": 7.772}, "sites": [["Li", "2b", 0, 0, 0.25], ["Li", "4f", "1/3", "2/3", 0.5848], ["As", "2c", "1/3", "2/3", 0.25]], "relaxed_in": "r²SCAN", "starting_structure": "a measured one from the Crystallography Open Database"}, "ground_state": {"method": "r²SCAN", "program": "dft", "energy_above_hull_meV_per_atom": 0, "magnetic_order": "none"}, "notes_on_the_results": {"notes": ["Every transition is moved up by 0.12 eV, which makes the least direct gap 2.50 eV, as in HSE06. The band gap in HSE06 is 1.18 eV, and without phonons nothing is absorbed between the two.", "The transition across r²SCAN's least direct gap, at Γ, is allowed: its Kane energy 2|p|²/m is 4.36 eV, as a mean over polarisations (6.5 across c and 0.00 along c). That is summed over the 2 transitions within about 0.03 eV of the lowest.", "Some polarisation reaches 1 per μm at 2.55 eV, and at 2.72 eV all of them do, a spread of 0.16 eV. By axis, it is first reached at 2.55 eV across c and 2.72 eV along c.", "Up to 10 eV, the mean ε₂, smoothed, has peaks of 13 at 4.4 eV and 10 at 5.7 eV.", "The mean index rises by 0.4259 from 656 to 486 nm, for an Abbe number of 4.5, which doesn't count, since the crystal absorbs at or near those wavelengths.", "Sunlight (AM1.5G) offers 41.1 mA/cm² above the band gap of 1.18 eV, of which a film 500 nm thick on a mirror, with no reflection at its front, absorbs 5.4 by direct transitions. With only the radiative loss of a perfect absorber with that gap, a film's efficiency would be 4.1%. With so indirect a gap a real film also absorbs with a phonon's help, as silicon does, and could be far more efficient.", "Spin–orbit coupling, which is left out, narrows the band gap by 0.09 eV, and may move the onsets by as much.", "The remaining notes are on the crystal's structure and ground state.", "Learned potentials relaxed some other structures of this formula and put them higher, and DFT didn't calculate them, so one may still be lower.", "At its size, the gap in r²SCAN is typically 20 to 40% too narrow, by our tests, and can be under half the real one."]}, "run_times": {"this_property": ["HSE06 single point with band energies (8 atoms, 144 k-points, bands at 1 k-point): 16 s on 16 vCPUs (AMD EPYC).", "r²SCAN single point with independent-particle optics, 2 runs (8 atoms, 196 k-points): 6 s (1 k-point for the optics, 13 empty bands) and 84 s (27 empty bands) on 4 vCPUs (AMD EPYC).", "Together these used 10 vCPU-minutes."]}}